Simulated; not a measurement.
{"formula": "Mg3Al13", "space_group": "Amm2", "property": "relaxed structure and formation energy", "method": {"name": "r²SCAN", "program": "dft", "known_error": "On alloys and other crystals with few anions or none in our tests, it missed measured formation enthalpies by 0.05 eV per atom and volumes by 1.5% on average. Its competing phases and elements may have used any of our builds. Put on one zero, their energies agreed within 0.13 meV per atom in nine of ten, but about one magnetic run in fifty ended in another state."}, "notes": ["A learned potential took the relaxation's first steps, and DFT finished it. No distortion of lower symmetry was looked for, except any that an order of spins or orbitals brings, so the crystal may be unstable against one.", "The hull is built from a list of measured and predicted phases of these elements, in the same method. Most of those were relaxed by a learned potential and then loosely by DFT, which in a few left the potential's cell as it was.", "The states at the Fermi level are averaged over about 0.1 eV.", "A label such as Mg1 counts that element's sites, in the structure's order.", "The formation energy is relative to hcp Mg and fcc Al.", "Our list of phases has no other structure of this formula, so none was compared."], "structure": {"cell": {"a": 8.19, "b": 8.147, "c": 8.146}, "sites": [["Mg", "2a", 0, 0, 0], ["Mg", "4c", 0.253, 0, 0.2545], ["Al", "2a", 0, 0, 0.5057], ["Al", "2b", 0.5, 0, -0.0012], ["Al", "2b", 0.5, 0, 0.5082], ["Al", "4c", 0.2521, 0, 0.7517], ["Al", "4d", 0, 0.2464, 0.7518], ["Al", "4e", 0.5, 0.2454, 0.7542], ["Al", "8f", 0.2526, 0.2483, 0.5033]], "relaxed_in": "r²SCAN", "before_relaxation": {"source": "a calculated one from the Alexandria database", "space_group": "Amm2", "cell": {"a": 8.245, "b": 8.25, "c": 8.246}, "sites": [["Mg", "2a", 0, 0, 0], ["Mg", "4c", 0.2544, 0, 0.2563], ["Al", "2a", 0, 0, 0.5077], ["Al", "2b", 0.5, 0, 0.0017], ["Al", "2b", 0.5, 0, 0.5083], ["Al", "4c", 0.2582, 0, 0.7534], ["Al", "4d", 0, 0.2472, 0.7518], ["Al", "4e", 0.5, 0.2465, 0.7551], ["Al", "8f", 0.2574, 0.2487, 0.5056]]}}, "values": {"formation_energy_eV_per_atom": 0.024, "energy_above_hull_meV_per_atom": 31, "cohesive_energy_eV_per_atom": 3.21, "band_gap_eV": 0.0, "states_at_fermi_level_per_eV_per_atom": 0.32, "unenhanced_sommerfeld_coefficient_mJ_per_K2_per_mol_of_atoms": 0.75, "density_g_per_cm3": 2.59, "volume_Å3_per_atom": 16.99, "magnetic_order": "none", "dimensions_of_bonding": 3, "is_polar": true, "nearest_neighbours_Å": {"Al–Al": 2.82, "Mg–Al": 2.85}, "neighbours": {"Mg1": "10 Al (2 at 2.85, 2 at 2.89 and 6 at 2.91 Å) and 2 Mg at 2.93 Å [cuboctahedron]", "Mg2": "11 Al at 2.86 to 2.93 Å and 1 Mg at 2.93 Å [cuboctahedron]", "Al1, Al2, Al3 and Al6": "10 Al at 2.82 to 2.94 Å and 2 Mg at 2.89 to 2.91 Å [cuboctahedron]", "Al4": "11 Al at 2.84 to 2.90 Å and 1 Mg at 2.89 Å [cuboctahedron]", "Al5": "8 Al at 2.84 to 2.92 Å and 4 Mg (1 at 2.85, 1 at 2.91 and 2 at 2.93 Å) [cuboctahedron]", "Al7": "9 Al at 2.86 to 2.91 Å and 3 Mg (1 at 2.86, 1 at 2.90 and 1 at 2.91 Å) [cuboctahedron]"}, "lowest_mixture_of_other_formulas": [{"formula": "MgAl2", "space_group": "P6_3/mmc", "share_of_atoms": 0.562, "formation_energy_eV_per_atom": -0.012, "structure_is_from": "the Materials Project"}, {"formula": "Al", "share_of_atoms": 0.438}], "energy_above_that_mixture_meV_per_atom": 31}, "notes_on_the_results": {"notes": ["The relaxed crystal is itself among the listed phases, one from Alexandria.", "No moments survive from a start with parallel spins."]}, "run_times": {"relaxation_and_ground_state": ["The learned potential PET-MAD, first guess at the structure, which DFT may not use (16 atoms): 18 s on 4 vCPUs (AMD EPYC).", "r²SCAN single point, 2 runs (16 atoms): 12 s (108 k-points, light settings) and 18 s (32 k-points, spin-polarised) on 4 vCPUs (AMD EPYC).", "r²SCAN single point, 2 runs (16 atoms): 9 s (108 k-points, spin-polarised, light settings) and 10 s (360 k-points) on 16 vCPUs (AMD EPYC).", "r²SCAN relaxation, 2 runs (16 atoms, 5 steps): 10 s (150 k-points) and 16 s (360 k-points) on 16 vCPUs (AMD EPYC).", "r²SCAN single point with band energies (16 atoms, 192 k-points, bands at 144 k-points): 11 s on 16 vCPUs (AMD EPYC).", "Together these used 18 vCPU-minutes."]}}